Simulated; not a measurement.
{"series": "Mo on B's site in different crystals, at a charge of 0, as a scatterer of heat", "what_changes": "the host, in order of its own conductivity", "about": "These values are gathered from the members' own records, and the series may have further members that aren't given here. A pair of members is compared in the methods that have both. The methods disagree on it if two put it in opposite orders, each by more than any stated margin, and it's otherwise too close to tell if one is within that margin. Signs are counted likewise. A percentage is null where the mean size is within the margin. Agreement between methods doesn't show that they're right.", "quantities": [{"quantity": "the thermal resistivity that 1e20 defects per cm³ add at 300 K, in m K/kW", "methods_and_checks": ["Each value is from VASP's force constants in that method, our T-matrix for one defect, and phono3py's Boltzmann equation, with our own sum over the three lowest branches. HSE06 and PBEsol take part of their force constants from r²SCAN, so the three aren't independent. Scattering by free carriers is left out, and for dopants that give them the measured added resistivity is typically four times r²SCAN's. For other impurities r²SCAN's is typically off by a factor of 1.6, either way. Both missed our pass mark of 1.5. Defects nearly always lower the conductivity, so the tally of signs says little here."], "members": [{"member": "BP", "note": "It's rough in r²SCAN and HSE06, for a reason that its own record gives.", "r²SCAN": 5.74, "HSE06": 5.43}, {"member": "BAs", "note": "It's rough in r²SCAN and HSE06, for a reason that its own record gives.", "r²SCAN": 8.03, "HSE06": 7.72}], "agreement": {"HSE06 against r²SCAN": {"on_each_member's_sign": {"agree": 2, "disagree": 0}, "on_each_pair's_order": {"agree": 1, "disagree": 0}, "mean_difference": -0.31, "mean_absolute_difference_as_percent_of_the_mean_size": 4.5, "mean_absolute_difference_in_changes_between_members_as_percent_of_their_mean_size": 0.0}}}, {"quantity": "the fall in the conductivity, as a mean over directions, at 300 K with 1e20 defects per cm³, in per cent", "methods_and_checks": ["Each value is from VASP's force constants in that method, our T-matrix for one defect, and phono3py's Boltzmann equation, with our own sum over the three lowest branches. HSE06 and PBEsol take part of their force constants from r²SCAN, so the three aren't independent. Scattering by free carriers is left out, and for dopants that give them the measured added resistivity is typically four times r²SCAN's. For other impurities r²SCAN's is typically off by a factor of 1.6, either way. Both missed our pass mark of 1.5. Defects nearly always lower the conductivity, so the tally of signs says little here."], "members": [{"member": "BP", "note": "It's rough in r²SCAN and HSE06, for a reason that its own record gives.", "r²SCAN": 72.1, "HSE06": 73.6}, {"member": "BAs", "note": "It's rough in r²SCAN and HSE06, for a reason that its own record gives.", "r²SCAN": 92.1, "HSE06": 92.6}], "agreement": {"margin": 1.0, "HSE06 against r²SCAN": {"on_each_member's_sign": {"agree": 2, "disagree": 0}, "on_each_pair's_order": {"agree": 1, "disagree": 0}, "mean_difference": 1.0, "mean_absolute_difference_as_percent_of_the_mean_size": 1.2, "mean_absolute_difference_in_changes_between_members_as_percent_of_their_mean_size": 5.0}}}, {"quantity": "the guest's mean stiffness against being moved alone, as a change in per cent from that of the atom that it replaces", "methods_and_checks": ["Each value is from VASP's force constants in that method, our T-matrix for one defect, and phono3py's Boltzmann equation, with our own sum over the three lowest branches. HSE06 and PBEsol take part of their force constants from r²SCAN, so the three aren't independent. Scattering by free carriers is left out, and for dopants that give them the measured added resistivity is typically four times r²SCAN's. For other impurities r²SCAN's is typically off by a factor of 1.6, either way. Both missed our pass mark of 1.5."], "members": [{"member": "BP", "note": "It's rough in r²SCAN and HSE06, for a reason that its own record gives.", "r²SCAN": 30.0, "HSE06": 24.0}, {"member": "BAs", "note": "It's rough in r²SCAN and HSE06, for a reason that its own record gives.", "r²SCAN": 40.0, "HSE06": 33.0}], "agreement": {"margin": 2.0, "HSE06 against r²SCAN": {"on_each_member's_sign": {"agree": 2, "disagree": 0}, "on_each_pair's_order": {"agree": 1, "disagree": 0}, "mean_difference": -6.5, "mean_absolute_difference_as_percent_of_the_mean_size": 18.6, "mean_absolute_difference_in_changes_between_members_as_percent_of_their_mean_size": 10.0}}}]}